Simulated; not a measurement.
{"formula": "TiMnRu2", "space_group": "P4/mmm", "property": "electric field gradients and quadrupole couplings", "method": {"name": "r²SCAN", "program": "dft", "known_error": "In our tests on 74 crystals, none a known magnet or with a U, 83 quadrupole couplings lay typically 10% from the measured ones, but small ones can be far off, and in four salts with nearly degenerate d orbitals Fe's Mössbauer splittings were mostly 1.6 to 3 times too large."}, "notes": ["The gradients are for atoms at rest. Vzz is the tensor's principal value of largest size. A coupling is the size of eQVzz/h, for the isotope's tabulated quadrupole moment Q (Stone, IAEA, INDC(NDS)-0833, 2021).", "The gradients are those of the magnetic state, whose order, uneven filling of the orbitals or slight distortion can give a site a gradient or an asymmetry that the structure's symmetry forbids. Where it makes a site's atoms differ, the largest is given. An NQR line leaves out the hyperfine field of that order, which would split it.", "The remaining notes are on the crystal's structure and ground state.", "r²SCAN can give a metal moments that are too large, or that the real one lacks, and can choose the wrong order."], "caution": "Some of these results are doubtful; see the notes after them.", "structure": {"cell": {"a": 4.259, "c": 3.064}, "sites": [["Ti", "1a", 0, 0, 0], ["Mn", "1c", 0.5, 0.5, 0], ["Ru", "2e", 0, 0.5, 0.5]], "relaxed_in": "r²SCAN", "starting_structure": "a calculated one from the Alexandria database"}, "values": {"sites": {"Ti": {"Vzz_1e21_V_per_m2": -0.28, "asymmetry": 0.0, "isotope": "49Ti", "quadrupole_coupling_size_MHz": 1.65, "highest_NQR_line_MHz": 0.354}, "Mn": {"Vzz_1e21_V_per_m2": 0.14, "asymmetry": 0.0, "Vzz_axis": "along c", "isotope": "55Mn", "quadrupole_coupling_size_MHz": 1.11, "highest_NQR_line_MHz": 0.334}, "Ru": {"Vzz_1e21_V_per_m2": -2.77, "asymmetry": 0.28, "isotope": "101Ru", "quadrupole_coupling_size_MHz": 30.8, "highest_NQR_line_MHz": 9.1}}}, "ground_state": {"method": "r²SCAN", "program": "dft", "energy_above_hull_meV_per_atom": 0, "magnetic_order": "ferromagnetic"}, "notes_on_the_results": {"notes": ["By Löwdin's projections, Mn's d orbitals hold 5.52 electrons, and dxy + dx²−y² − (dxz + dyz)/2 − dz² is −0.01, with z along the axis of Vzz. These counts move charge from anions to cations, so they compare only between sites with like neighbours, and to about 0.03 electron. A positive imbalance makes Vzz more positive, but uneven p orbitals, which aren't counted, often outweigh it.", "At Ti and Ru, a coarser mesh of k-points may change the gradient by up to a quarter, or by 0.04 × 10²¹ V/m² where it is small."]}, "run_times": {"this_property": ["r²SCAN single point with electric field gradients, 2 runs (4 atoms, spin-polarised): 37 s (7,056 k-points) and 81 s (17,576 k-points) on 16 vCPUs (AMD EPYC).", "r²SCAN single point (4 atoms, 3,744 k-points, spin-polarised): 55 s on 4 vCPUs (AMD EPYC).", "Together these used 35 vCPU-minutes."]}}